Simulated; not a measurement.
{"material": "VIr₃ on AlN(0001)", "family": "contacts to nitride semiconductors", "design": {"semiconductor": "AlN", "face": "(0001)", "contact": "VIr3"}, "name": "VIr₃ on AlN(0001)", "semiconductor": "AlN", "semiconductor_face": "(0001)", "contact": "VIr3", "contact_structure": "relaxed from COD 1538096", "contact_space_group": "Pm-3m", "spin": "none, so any magnetic order is left out", "terminating_element": null, "segregated_element": null, "method": "Periodic cells of alternating semiconductor and contact, each with two interfaces and its own orientation of the contact, which takes the strain. The learned potential PET-MAD chose each cell's endings and arrangement. Our DFT code then relaxed all but the semiconductor's middle in r²SCAN (PAW, 480 eV). A barrier joins r²SCAN's Fermi level to the bulk's HSE06 band edges through the electrostatic potential in that middle, with spin–orbit coupling in the valence edge. It is the named face's, and the interface energy is the mean of that face's and the opposite one's. The interface energy is against the bulk semiconductor and the strained contact, whose strain energy is the learned potential's, at the chemical potentials given, which are in the middle of any range that is left free, and against the pure element for any added atoms. That with no reservoir has each cell at the potentials that favour it least, of those that the two crystals allow. A relaxation has settled once its forces are under 0.12 eV/Å and the next step promises under 0.03 eV, or once they are under 0.35 eV/Å and two steps have gained under 0.03 eV.", "check_against_measurements": {"summary": "This method failed its comparison with measurements on such contacts. Against published electron barriers of 13 contacts on GaN and AlN, it was 1.16 eV off (root mean square), though studies of n-type and p-type layers differ by more than that among themselves. Within one study, the difference between two contacts was 1.00 eV off, which is worse than the 0.42 eV of predicting none. AlGaN₂, BN, most compounds and interface energies are unchecked. That comparison came before the search was made to favour stoichiometric faces, and a rerun of most of its cases was still worse than predicting none. The calculated gaps of GaN and AlN are 3.15 and 5.61 eV, against a measured 3.43 (Liu et al., MRS Proceedings) and 6.02 (Physical Review B 82, 075208, 2010). So these values are this method's, and aren't known to be a real contact's.", "properties": {}}, "notes": ["with one cell, the barrier is that of the arrangement found, and another search could give a different one", "on this polar face the barrier is rough, as the potential's slope in the semiconductor's middle is followed in a straight line to the face", "every interface is clean and at 0 K; the search lets the outer 3 to 4 Å of each crystal mix, which for a reactive metal can take up most or all of the contact, as that may be only 11 Å thick", "the search is short and can miss the lowest arrangement, and the barriers have no image lowering or band bending", "the k-mesh is shifted to leave out the zone's centre, so states at a band's very edge aren't sampled; a negative barrier means that the Fermi level lies in the band, and its size is rough", "VASP supplied the band edges' small steps from the k-mesh to the true extrema, and the spin–orbit shift", "in choosing the cells, any more or less N than a stoichiometric face has was priced at whichever end of the semiconductor's range of chemical potentials favours it least", "the search could add or remove outer atoms, so the element that meets the contact needn't be the one that usually ends this face"], "electron_barrier_eV": 3.51, "hole_barrier_eV": 2.1, "hse06_band_gap_eV": 5.61, "interface_energy_J_per_m2": 2.57, "interface_energy_with_no_reservoir_J_per_m2": 2.57, "values_are": "means over the cells", "cells_without_a_result": 0, "barrier_standard_error_eV": 0.27, "barrier_standard_error_is": "from the 0.27 eV by which such a contact's cells usually scatter", "chemical_potentials_against_the_elements_eV": {"Al": -1.63, "N": -1.63, "V": -1.07, "Ir": -0.36}, "cells": [{"contact_face": "(111)", "contact_strains_percent": [-0.1, -0.1], "area_angstrom2": 25.1, "formula": "Al27Ir18N27V6", "electron_barrier_eV": 3.51, "hole_barrier_eV": 2.1, "interface_energy_J_per_m2": 2.57, "rough_electron_barrier_at_the_opposite_face_eV": 2.08, "k_mesh": [6, 6, 1], "largest_force_eV_per_angstrom": 0.023, "relaxation_settled": true, "thickest_mixed_layer_angstrom": 0.0, "contact_atoms": 24, "contact_atoms_over_3.6_angstrom_from_the_semiconductors": 16, "structure_from_the_learned_potential": {"lattice_angstrom": [[0.0, 5.38, 0.0], [-4.659, -2.69, 0.0], [-1.552, -0.896, 35.97]], "species": ["V", "Ir", "Ir", "Ir", "Ir", "Ir", "Ir", "V", "N", "N", "N", "Al", "Al", "Al", "N", "N", "N", "Al", "Al", "Al", "N", "N", "N", "Al", "Al", "Al", "N", "N", "N", "Al", "Al", "Al", "N", "N", "N", "Al", "Al", "Al", "N", "N", "N", "Al", "Al", "Al", "N", "N", "N", "Al", "Al", "Al", "N", "N", "N", "Al", "Al", "Al", "N", "N", "N", "Al", "Al", "Al", "Ir", "Ir", "Ir", "V", "Ir", "Ir", "Ir", "V", "V", "Ir", "Ir", "Ir", "V", "Ir", "Ir", "Ir"], "cartesian_positions_angstrom": [[0.004, 3.583, -14.377], [-2.245, -0.502, -14.453], [-2.413, 2.185, -14.452], [-0.003, 0.988, -14.451], [-1.537, 3.427, -12.324], [-3.752, -0.365, -12.322], [-4.02, 2.302, -12.323], [-1.544, 0.895, -11.772], [-3.045, 0.042, -10.257], [-0.07, 0.027, -10.255], [-1.543, 2.611, -10.253], [-3.159, 1.825, -9.664], [-1.557, 4.416, -9.662], [-4.601, -0.871, -9.661], [-1.554, 4.47, -7.786], [-3.115, 1.799, -7.786], [-4.647, -0.893, -7.785], [-0.005, 0.001, -7.164], [-3.101, 0.002, -7.163], [-1.552, 2.683, -7.164], [-3.104, 0.0, -5.282], [-0.002, 0.0, -5.282], [-1.553, 2.687, -5.282], [0.0, 1.793, -4.67], [-1.553, 4.482, -4.67], [-3.107, 1.793, -4.67], [0.0, 1.793, -2.781], [-1.553, 4.483, -2.781], [-3.106, 1.793, -2.781], [-3.106, 0.0, -2.193], [0.0, 0.0, -2.193], [-1.553, 2.69, -2.193], [-3.106, 0.0, -0.294], [0.0, 0.0, -0.294], [-1.553, 2.69, -0.294], [0.0, 1.793, 0.294], [-1.553, 4.483, 0.294], [-3.106, 1.793, 0.294], [0.0, 1.793, 2.193], [-1.553, 4.483, 2.193], [-3.106, 1.793, 2.193], [-3.106, 0.0, 2.781], [0.0, 0.0, 2.781], [-1.553, 2.69, 2.781], [-3.106, 0.0, 4.686], [-0.0, 0.0, 4.677], [-1.553, 2.69, 4.691], [0.002, 1.787, 5.27], [-1.549, 4.488, 5.27], [-3.112, 1.795, 5.27], [-1.543, -0.884, 7.176], [-4.654, -0.91, 7.176], [-3.12, 1.798, 7.176], [-1.553, 2.692, 7.725], [-3.106, 0.002, 7.747], [0.0, 0.001, 7.791], [-1.554, 2.692, 9.598], [-3.107, 0.001, 9.641], [-0.001, 5.379, 9.777], [-0.017, 1.838, 10.288], [-3.059, 1.785, 10.291], [-1.586, 4.448, 10.29], [-2.326, 1.365, 12.726], [-2.304, 4.015, 12.728], [-0.022, 2.669, 12.728], [0.002, 5.373, 12.797], [-3.864, 1.349, 14.912], [-3.899, -1.34, 14.914], [-1.553, -0.026, 14.915], [-1.55, 2.682, 14.834], [-3.101, -0.008, 17.189], [-0.76, 4.018, 17.109], [-3.104, 2.702, 17.11], [-0.792, 1.33, 17.111], [0.003, 5.373, 19.377], [-2.346, 1.344, 19.304], [0.006, 2.668, 19.306], [-2.317, 4.042, 19.304]]}, "structure_relaxed_in_r2scan": {"lattice_angstrom": [[0.0, 5.38, 0.0], [-4.659, -2.69, 0.0], [-1.541, -0.888, 35.952]], "species": ["V", "Ir", "Ir", "Ir", "Ir", "Ir", "Ir", "V", "N", "N", "N", "Al", "Al", "Al", "N", "N", "N", "Al", "Al", "Al", "N", "N", "N", "Al", "Al", "Al", "N", "N", "N", "Al", "Al", "Al", "N", "N", "N", "Al", "Al", "Al", "N", "N", "N", "Al", "Al", "Al", "N", "N", "N", "Al", "Al", "Al", "N", "N", "N", "Al", "Al", "Al", "N", "N", "N", "Al", "Al", "Al", "Ir", "Ir", "Ir", "V", "Ir", "Ir", "Ir", "V", "V", "Ir", "Ir", "Ir", "V", "Ir", "Ir", "Ir"], "cartesian_positions_angstrom": [[0.004, 3.585, -14.336], [-2.275, -0.493, -14.459], [-2.397, 2.21, -14.458], [-0.0, 0.964, -14.454], [-1.541, 3.411, -12.313], [-3.734, -0.352, -12.312], [-4.036, 2.318, -12.312], [-1.546, 0.898, -11.773], [-3.053, 0.039, -10.23], [-0.06, 0.027, -10.231], [-1.544, 2.624, -10.229], [-3.158, 1.828, -9.662], [-1.557, 4.42, -9.663], [-4.602, -0.868, -9.662], [-1.554, 4.475, -7.766], [-3.112, 1.798, -7.766], [-4.651, -0.894, -7.766], [-0.004, 0.002, -7.169], [-3.102, 0.002, -7.169], [-1.552, 2.686, -7.169], [-3.105, 0.001, -5.274], [-0.001, 0.0, -5.274], [-1.553, 2.688, -5.274], [0.0, 1.793, -4.676], [-1.553, 4.482, -4.676], [-3.106, 1.794, -4.676], [0.0, 1.793, -2.781], [-1.553, 4.483, -2.781], [-3.106, 1.793, -2.781], [-3.106, 0.0, -2.193], [0.0, 0.0, -2.193], [-1.553, 2.69, -2.193], [-3.106, 0.0, -0.294], [0.0, 0.0, -0.294], [-1.553, 2.69, -0.294], [0.0, 1.793, 0.294], [-1.553, 4.483, 0.294], [-3.106, 1.793, 0.294], [0.0, 1.793, 2.193], [-1.553, 4.483, 2.193], [-3.106, 1.793, 2.193], [-3.106, 0.0, 2.781], [0.0, 0.0, 2.781], [-1.553, 2.69, 2.781], [-3.106, -0.001, 4.678], [-0.001, -0.001, 4.669], [-1.554, 2.689, 4.681], [0.001, 1.786, 5.274], [-1.549, 4.486, 5.274], [-3.113, 1.793, 5.274], [-1.545, -0.89, 7.169], [-4.657, -0.911, 7.169], [-3.119, 1.794, 7.169], [-1.554, 2.687, 7.741], [-3.108, -0.002, 7.756], [-0.001, -0.002, 7.804], [-1.555, 2.687, 9.608], [-3.108, -0.003, 9.64], [-0.001, 5.378, 9.755], [-0.014, 1.831, 10.294], [-3.068, 1.779, 10.296], [-1.582, 4.452, 10.293], [-2.331, 1.381, 12.742], [-2.293, 4.04, 12.738], [-0.011, 2.675, 12.738], [0.003, 5.381, 12.831], [-3.869, 1.364, 14.919], [-3.889, -1.338, 14.92], [-1.542, -0.003, 14.924], [-1.541, 2.7, 14.82], [-3.096, 0.002, 17.191], [-0.761, 4.03, 17.105], [-3.09, 2.711, 17.105], [-0.785, 1.354, 17.103], [0.004, 5.385, 19.368], [-2.334, 1.357, 19.306], [0.016, 2.683, 19.3], [-2.309, 4.054, 19.3]]}}], "run_times": ["structure search with the learned potential PET-MAD, 2 runs (78 to 137 atoms): 456 to 1,007 s each on 16 vCPUs (AMD EPYC).", "r²SCAN relaxation in our DFT code (78 atoms): 105 s on 16 vCPUs (AMD EPYC).", "r²SCAN single point in our DFT code (78 atoms): 207 s on 16 vCPUs (AMD EPYC)."]}